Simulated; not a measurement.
{"formula": "Sr2CoZnN", "space_group": "P4/mmm", "property": "altermagnetism and spin splitting", "method": {"name": "r²SCAN", "program": "dft", "known_error": "Its classing of a given order agreed with a second analysis for all 137 antiferromagnets in our tests, so it is as sure as the calculated order and structure."}, "notes": ["The remaining notes are on the crystal's structure and ground state.", "r²SCAN can give a metal moments that are too large, or that the real one lacks, and can choose the wrong order.", "r²SCAN puts the magnetic metals Cr, Fe and Co too low in energy beside many of their compounds, so this crystal's energy above the hull may be too high."], "structure": {"cell": {"a": 5.444, "c": 3.571}, "sites": [["Sr", "2e", 0, 0.5, 0.5], ["Co", "1a", 0, 0, 0], ["Zn", "1c", 0.5, 0.5, 0], ["N", "1b", 0, 0, 0.5]], "relaxed_in": "r²SCAN", "starting_structure": "a calculated one from the Alexandria database"}, "values": {"is_altermagnet": false, "largest_spin_moment_within_a_sphere_μB": 1.33}, "ground_state": {"method": "r²SCAN", "program": "dft", "energy_above_hull_meV_per_atom": 89, "magnetic_order": "antiferromagnetic"}, "notes_on_the_results": {"notes": ["In the calculated order, spins are opposed in all of the Co–Co pairs at 3.57 Å. The real crystal's pattern can be another.", "It isn't an altermagnet, since a translation takes one spin's atoms to the other's, which makes the two spins' bands the same at every k-point. None of the orders that were searched is one."]}}